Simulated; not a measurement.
{"formula": "Cu2ZnSnTe2Se2", "space_group": "Fmm2", "property": "lattice thermal conductivity", "of": {"temperature_K": 600}, "method": {"name": "the phonons' Boltzmann equation with three-phonon, four-phonon and isotope scattering but none by electrons, and wave-like tunnelling between branches, on forces from r²SCAN+rVV10", "program": "The DFT code, phono3py 4.13 and FourPhonon 1.3, with our own scripts for the force constants", "known_error": "In our tests near 300 K, some in PBEsol, crystals that were too anharmonic for this method or had imaginary modes came out at 0.3 to 4 times the measured value."}, "notes": ["Te and Se are ordered here on sites with like surroundings, over which a real sample may mix them at random. The conductivity is the ordered model's. Scattering by disorder is left out, so the disordered alloy's may be several times lower, above all where it mixes unlike masses.", "The supercells' electrons are smeared by 0.2 eV, which weakens any anomaly that comes from the Fermi surface.", "Wavevectors q are in the reciprocal axes of the conventional cell.", "The values leave out spin–orbit coupling.", "The remaining notes are on the crystal's structure and ground state.", "r²SCAN+rVV10 puts Cu's and Ag's filled d levels too high, so such a compound's gap is typically 0.6 to 1.1 eV too narrow, and can close."], "caution": "Some of these results are doubtful; see the notes after them.", "structure": {"cell": {"a": 8.273, "b": 8.376, "c": 11.742}, "sites": [["Cu", "8b", 0.25, 0.25, 0], ["Zn", "4a", 0, 0, 0.2274], ["Sn", "4a", 0, 0, 0.7329], ["Te", "8c", 0, 0.2368, 0.3743], ["Se", "8d", 0.2429, 0, 0.1029]], "relaxed_in": "r²SCAN+rVV10", "starting_structure": "a calculated one from the Open Quantum Materials Database"}, "values": {"conductivity_W_per_m_K": null}, "ground_state": {"method": "r²SCAN+rVV10", "program": "dft", "energy_above_hull_meV_per_atom": 46, "magnetic_order": "none"}, "notes_on_the_results": {"notes": ["The conductivity isn't settled, since in displacements as large as thermal motion's at 600 K the cubic forces are 31.5% of the harmonic ones, and we trust force constants of the lattice at rest only up to 30%. Its phonons' widths are on average 5.3% of their frequencies. The fitted force constants give no imaginary phonon.", "The solution itself came to 3.01 W/(m K), as a mean over directions. That and the figures below may be far off, and count as no values. In our tests, crystals that were too anharmonic mostly came out at 0.4 to 0.9 times their measured conductivities, but CuI at 4 times. The force constants were fitted to the forces in 178 randomly displaced supercells, without the long-range forces of Born charges, which need a gap.", "By direction, the solution came to 3.22 W/(m K) along a, 3.17 along b and 2.65 along c.", "In r²SCAN+rVV10 the crystal has no gap, or one of under 0.1 eV. Heat that electrons carry, which is most of a good metal's, is left out, and so is their scattering of phonons. In our test, InAs, InSb and black phosphorus, whose calculated gaps are under 0.1 eV, came within 13% of their measured conductivities. Cu, TiC and θ-TaN came within 15% of the lattice's part in published calculations that have that scattering, but W was 4 times as high. Al was about 2 to 3.5 times as high as published even without it. TiN, HfN, TaC and NbC, which were checked for their high values, were 4 to 9 times as high as published lattice parts.", "The heat capacity is 1.61 MJ/(m³ K). In displacements as large as classical thermal motion's, the cubic forces are 32% of the harmonic ones. The strongest bonds set that figure, which says little of a loosely held atom. Over all the modes, most of which carry little heat, the phonons' widths are on average 5.3% of their frequencies, and would be 2.9% without four-phonon scattering. Four-phonon collisions make 27% of the scattering of those that carry the heat.", "Half of the heat is carried by phonons below 32 cm⁻¹, and nine tenths below 71, in a spectrum that reaches 221. Half is carried by free paths of over 51 nm, in modes that hold 0.71% of the heat capacity. Half is carried by phonons that are faster than 2.0 km/s, and half by those that live longer than 25 ps. These medians follow whichever modes still carry the heat, so more scattering can raise them.", "By frequency, 22% of the heat is carried below 20 cm⁻¹, and from there, in steps of 10 cm⁻¹, the shares are 26, 18, 12, 6, 5, 3 and 3%, with 5% above 90. By branch, counted from the lowest at each wavevector, the first 6 carry 29, 28, 23, 2, 2 and 3%, and the other 18 together 13%.", "These are the 8 modes with the largest shares of the heat on this mesh of 1,260 wavevectors, each with its number of equivalent wavevectors, its frequency, speed and lifetime, and their joint share: branch 3 at q = (0, 0, 1/5), ×2, 21 cm⁻¹, 3.6 km/s, 90 ps, 2.8%; branch 3 at q = (1/9, 1/7, 0), ×4, 27 cm⁻¹, 3.7 km/s, 48 ps, 2.4%; branch 3 at q = (0, 1/7, 0), ×2, 23 cm⁻¹, 4.0 km/s, 60 ps, 2.3%; branch 3 at q = (1/9, 0, 1/5), ×4, 29 cm⁻¹, 4.0 km/s, 39 ps, 2.2%; branch 3 at q = (1/9, 0, 0), ×2, 18 cm⁻¹, 3.9 km/s, 79 ps, 2.0%; branch 3 at q = (1/9, 1/7, 1/5), ×8, 36 cm⁻¹, 3.7 km/s, 22 ps, 2.0%; branch 3 at q = (0, 1/7, 1/5), ×4, 33 cm⁻¹, 4.0 km/s, 31 ps, 1.9%; branch 1 at q = (1/9, 1/7, 1/5), ×8, 15 cm⁻¹, 1.7 km/s, 97 ps, 1.9%. The modes nearest Γ also stand for the longer waves that the mesh misses, so their shares, and those of the lowest frequencies, depend on the mesh. The four-phonon rates are sampled at random, so the lifetime and share of a mode that is scattered mostly that way can be far off.", "It would be 38% higher without four-phonon scattering, 1% higher with one isotope of each element, and 1% lower by relaxation times, which treat every collision as resisting the flow. Tunnelling between modes gives 6% of it, or 0.17 W/(m K), which is left out of the shares of the heat above. Our own correction for the longest sound waves, which phono3py's mesh samples poorly, gives 12% of the conductivity. In grains of 100 nm, whose walls scatter every phonon, it is 1.89 W/(m K), or 63% as much. That includes 0.17 W/(m K) of tunnelling, which was calculated again with the walls' scattering added to the modes' widths. Of the heat in those grains, tunnelling aside, half is carried below 40 cm⁻¹ and nine tenths below 85, and the lowest three branches carry 69%. With tunnelling, the conductivity within such a grain is 2.09 W/(m K) along a, 2.04 along b and 1.56 along c. Tunnelling isn't calculated again for the mean values without four-phonon scattering and with one isotope of each element, but is held at 0.17 W/(m K).", "By the fitted force constants, the lowest optical mode at Γ is 51 cm⁻¹, moving the atoms mostly along a, with 27% of its kinetic energy on Te, 21% on Cu, 20% on Sn, 18% on Se and 15% on Zn; and the lowest mode of the waves that double the cell, at the zone-boundary point q = (1, 0, 0), is 34 cm⁻¹, moving the atoms mostly along a, with 63% of its kinetic energy on Te and 37% on Cu. Under 40 cm⁻¹ the fit can be off by tens of cm⁻¹, and can hide a weak instability. A mode can be low because its atoms are heavy, so these shares needn't show which atom is held most loosely.", "At 600 K its phonons are strongly damped. Heat then also shifts their frequencies, which is left out, and can change the value by a third or more.", "A separate calculation of its harmonic spectrum, by frozen waves, found no imaginary mode at its own wavevectors."]}, "run_times": {"this_property": ["Drawing of randomly displaced supercells: 2 s on 4 vCPUs (AMD EPYC).", "r²SCAN+rVV10 single point, 182 runs: from 19 s (24 atoms, 36 k-points) to 87 s (40 atoms, 60 k-points) on 16 vCPUs (AMD EPYC), summing to 1.7 h.", "phono3py and FourPhonon, phonon Boltzmann transport with three-phonon scattering and randomly sampled four-phonon processes, after a fit of force constants to given forces (8 atoms, 1,260 three-phonon q-points): 5.0 min on 16 vCPUs (AMD EPYC).", "Together these used 29 vCPU-hours."]}}